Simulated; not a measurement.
{"step": "SiH4* → SiH3* + H*", "covered_by": "(EtCp)*, 3 in the cell, or 1.9 a nm²", "abbreviations": {"EtCp": "ethylcyclopentadienyl, C7H9"}, "face": "CoSi(100)", "about": "Part of a network of reactions for the thermal atomic layer deposition of CoSi on itself. The slab was cut from the crystal at rev-vdW-DF2's lattice (a = 4.419 Å), and is 7.5 Å thick, with its lowest 50% of atoms held and Co and Si outermost. In rev-vdW-DF2 it had the lowest surface energy, by only 1 to 3%, of 29 endings of 6 low-index faces that aren't polar, each in its smallest cell, at chemical potentials midway between those of the film's equilibria with its two neighbouring solids. In rev-vdW-DF2's tests of this slab with Cl, CO and an adatom, a finer k-mesh than the energies' moved an energy of adsorption by up to 0.008 eV (0.5%), a wider cell (where the site was the same) by 0.005 eV (0.3%), and more held layers by 0.01 eV (0.7%), where the percentages are of those energies' mean size. The clean slab has no moment in rev-vdW-DF2, but r²SCAN+rVV10 has a magnetic state that is 20 meV an atom lower, which isn't used.", "method": "Plane-wave PAW DFT in our DFT code. rev-vdW-DF2 made the structures and vibrations, from starts that learned potentials proposed, and r²SCAN+rVV10, optB88-vdW and RPBE are single points on those structures. optB88-vdW is close kin to rev-vdW-DF2, so their agreement shows little. RPBE has no dispersion, so it binds large fragments too weakly, to the slab and to each other. A star marks what is adsorbed. Energies are electronic, with no zero-point energy unless they say so. PET-MAD ran with D3 dispersion. The slab is Co64Si64, with its lowest 64 atoms held, in a cell of 1.56 nm² by 25 Å, with a dipole correction. Its k-mesh is 2×2 shifted for structures and 2×2 shifted for energies, which are extrapolated from a Gaussian smearing of 0.2 eV. Each energy had a search for lower electronic states. rev-vdW-DF2's also tested for a magnet, and the other methods have spin only where it found one. In a bond or a structure the slab's atoms are marked (s) and the layer's (l), and z is from the slab's highest atom under the layer alone. Atoms count as bonded within 1.22 times the sum of their covalent radii plus 0.1 Å, and hollows of different stacking aren't told apart. Wavenumbers are with the slab held still, so by the reduced mass the stretch of a bond to one of its atoms is too low, by up to about half where that atom is much the lighter. The layer is held still too, so the stretch of a heavy atom's bond to one of its light atoms can be several times too low. The layer's copies are spectators, and whatever the equation names is added to them. Every structure has that same count, which stay whole on the slab but are arranged anew, and its energy is taken against the layer alone, as its own search arranged it, which needn't be the lowest way. What is added can squeeze the spectators into the rest of a small cell, which can cost more than on a wide face at this coverage. Only a metal atom that is added, bare or in a complex, may bond to spectators, and not if one of its ligands is their like. Any other bond to one counts as another species, and so as another step. Whether such a layer would form, or last at a process's temperature, isn't tested here. Each reactant and product is at its lowest found, in a cell of its own with the whole layer. But SiH4* was sought by landing the free molecule, so a lower form may lie behind a barrier. A path may pass through such a form, and the values still count from the given one.", "the_layer_alone_in_rev-vdW-DF2": {"copies_by_their_bonds": {"C to 1 Co (×2); C to 1 Si": 3}}, "search": "The learned potential PET-MAD began 18 scans and 40 guesses with the bonds half made, tried tops in 64 further arrangements of the spectators, and refined the lowest. DFT tried 3 of its lowest paths, and a lower one may exist. Moves between sites, of the spectators too, are taken to be faster than the step.", "known_errors": ["Against 15 barriers of small molecules on Ru, Rh, Ir and NiAl, derived from measurements (three are those of functionals that match molecular beams, one of them RPBE), the mean absolute error was 0.41 eV (46% of the mean size) in rev-vdW-DF2, 0.50 (55%) in r²SCAN+rVV10, 0.35 (39%) in optB88-vdW and 0.16 (18%) in RPBE. On average rev-vdW-DF2 put the 7 from the gas 0.56 eV (77%) too low, the 5 splittings on the surface 0.29 eV (31%) too low and the 3 recombinations 0.28 eV (22%) too high. In rev-vdW-DF2, 29 differences between them of over 0.2 eV (0.87 on average) were 58% off, and 86% had the right sign. So rev-vdW-DF2 missed our pass mark (0.2 eV and 25%, with differences under 50% off and 85% right in sign). RPBE met it. Trends between faces are barely tested. No measured case had a halogen, a precursor or a large ligand, or was on Mo or a silicide.", "That check is of clean faces. Among spectators only two values were checked, water's binding among O on Ru and CO's barrier to burning among O on Rh (with 0.44 of a layer, against the measured 0.5), and the mean absolute error was 0.18 eV (20% of the mean size) in rev-vdW-DF2, 0.33 (37%) in r²SCAN+rVV10, 0.18 (21%) in optB88-vdW and 0.27 (30%) in RPBE. These are too few for a pass.", "A lower arrangement may exist. A fragment that is no step's reactant has seldom had such a start.", "Of 161 random states and tops on covered faces, a search twice as long from another seed found one lower by over 0.1 eV for 29 (18%), by 1.12 eV at most, and only a higher one for 25. It found one for 1 of the 2 that had none.", "In 14 random cases with no spin in the narrower cells, VASP's r²SCAN+rVV10 gave the saddles' heights over their two ends within 0.008 eV of this program's on average (1.0% of their mean size), and 0.04 eV at worst."], "outcome": "The top is a saddle that was converged on DFT's forces, with a negative curvature along its mode. DFT relaxations from its two sides gave the structures before and after it. Those could stop at 0.05 eV/Å, so either may be a shelf and no true minimum. The saddle's mode hardly changes the reacting Si–H distance, so it's mainly another motion, such as a turn, a slide or an approach to the slab.", "top_above_the_reactants_eV": {"covered": {"rev-vdW-DF2": 0.1, "r²SCAN+rVV10": 0.13, "optB88-vdW": 0.14, "RPBE": 0.11, "range": "0.04 eV, 33% of their mean size (0.04 eV without RPBE)"}}, "top_above_the_free_molecule_eV": {"covered": {"rev-vdW-DF2": -1.11, "r²SCAN+rVV10": -1.25, "optB88-vdW": -1.06, "RPBE": -0.42, "range": "0.83 eV, 86% of their mean size (0.19 eV without RPBE)", "signs": "agree"}, "clean": {"rev-vdW-DF2": -0.98, "r²SCAN+rVV10": -1.15, "optB88-vdW": -0.89, "RPBE": -0.4}}, "top_above_the_products_eV": {"covered": {"rev-vdW-DF2": 0.44, "r²SCAN+rVV10": 0.59, "optB88-vdW": 0.34, "RPBE": 0.27, "range": "0.32 eV, 78% of their mean size (0.25 eV without RPBE)"}, "clean": {"rev-vdW-DF2": 0.45, "r²SCAN+rVV10": 0.59, "optB88-vdW": 0.33, "RPBE": 0.37}}, "reaction_energy_eV": {"covered": {"rev-vdW-DF2": -0.34, "r²SCAN+rVV10": -0.46, "optB88-vdW": -0.2, "RPBE": -0.16, "range": "0.30 eV, 103% of their mean size (0.26 eV without RPBE)", "signs": "agree"}}, "rise_of_the_top_from_the_clean_face_eV": {"rev-vdW-DF2": -0.13, "r²SCAN+rVV10": -0.1, "optB88-vdW": -0.17, "RPBE": -0.02, "range": "0.15 eV, 143% of their mean size (0.07 eV without RPBE)", "signs": "too near zero to tell"}, "entrance": "PET-MAD pressed the molecule through the layer onto the slab and lifted it off in several ways, and DFT relaxed only the highest point of the lowest one or two, with the height of its centre held and springs that keep its bonds from stretching far, which can raise it. A point whose layer then moved by over 0.8 Å is passed over, so the easiest way in may be lower. It lay 6.2 Å from the slab, and at -0.11 eV against the free molecule in rev-vdW-DF2. So no clear barrier over the gas was seen, but the potential may hide one further in. The layer moved by up to 0.4 Å in that relaxation, so a point further in may lie higher.", "rates": {"about": "By transition-state theory, at kT/h over the highest in free energy of the top and the two sides, with no tunnelling, diffusion or count of equivalent paths. Where two fragments meet, a constant is per site, and is to be multiplied by both coverages. The adsorbate's atoms vibrate harmonically on a rigid slab, with imaginary modes and those under 50 cm⁻¹ raised to that, which understates the entropy of what is loosely bound. They leave out the layer's own vibrations and the entropy of its arrangements.", "°C": [200, 300, 400], "forward": {"rev-vdW-DF2_zero_point_change_to_the_top_eV": -0.05, "rev-vdW-DF2_prefactor_over_the_top_at_300_°C_per_s": "9.1e+11", "log10_rate_constant_per_s": {"rev-vdW-DF2": [11.3, 11.4, 11.5], "r²SCAN+rVV10": [11.1, 11.2, 11.3], "optB88-vdW": [10.9, 11.1, 11.2], "RPBE": [11.3, 11.4, 11.5], "range": [0.4, 0.3, 0.3], "range_without_RPBE": [0.4, 0.3, 0.3]}}, "backward": {"rev-vdW-DF2_zero_point_change_to_the_top_eV": -0.02, "rev-vdW-DF2_prefactor_over_the_top_at_300_°C_per_s": "5.3e+12", "log10_rate_constant_per_s": {"rev-vdW-DF2": [8.2, 9.0, 9.5], "r²SCAN+rVV10": [6.6, 7.7, 8.4], "optB88-vdW": [9.2, 9.9, 10.3], "RPBE": [10.0, 10.5, 10.8], "range": [3.4, 2.8, 2.4], "range_without_RPBE": [2.6, 2.2, 1.9]}}, "from_the_gas": {"about": "Of an ideal gas that is trapped at every collision, and then either leaves or takes this step, on 15 sites a nm². It assumes a free way to where the path begins, which may be a ready hole in the layer, so the real chance may be orders of magnitude lower.", "collisions_per_site_and_s_at_10_Pa": [14000.0, 13000.0, 12000.0], "log10_chance_per_collision_if_the_way_in_is_free": {"rev-vdW-DF2": [0.0, 0.0, 0.0], "r²SCAN+rVV10": [0.0, 0.0, 0.0], "optB88-vdW": [0.0, 0.0, 0.0], "RPBE": [0.0, -0.1, -0.3], "range": [0.0, 0.1, 0.3], "range_without_RPBE": [0.0, 0.0, 0.0]}}}, "in_rev-vdW-DF2": {"apart": {"SiH4*": "Si to 1 Co; H to 1 Co", "H*": "H to 1 Co", "SiH3*": "Si to 2 Co and 2 Si; H to 1 Co"}, "along_the_path": {"before": {"eV_against_the_top_on_the_structures_mesh": -0.1, "parting_Si1–H2_Å": 1.87, "bonded": "Si to 1 Co; H to 1 Co"}, "top": {"eV_against_the_top_on_the_structures_mesh": 0.0, "parting_Si1–H2_Å": 1.98, "bonded": "Si to 1 Co and 1 Si; H to 1 Co"}, "after": {"eV_against_the_top_on_the_structures_mesh": -0.2, "parting_Si1–H2_Å": 2.46, "bonded": "Si to 2 Co and 1 Si; H to 1 Co (×2)"}}, "at_the_top": {"bonds_to_the_slab_Å": {"Si1–Co(s)": [2.28], "Si1–Si(s)": [2.83], "H2–Co(s)": [1.52]}, "own_bonds_Å": {"Si1–H3": 1.5, "Si1–H4": 1.59, "Si1–H5": 1.51}, "bader_charge_e": -0.15, "bader_charges_e": {"Si1": 2.01, "H2": -0.25, "H3": -0.65, "H4": -0.6, "H5": -0.66}, "work_function_eV": {"the_layer_alone": 4.06, "with_it": 4.16}, "wavenumbers_cm-1": "49 122 252 274 471 495 564 625 861 882 895 1509 1814 2065 2082", "to_the_nearest_spectators_Å": ["H3–H(l) 2.19", "H5–H(l) 2.45", "H2–H(l) 2.68"], "structure_Å": "Si1 0.00 0.00 1.84; H2 1.29 1.45 1.43; H3 -0.79 0.89 2.76; H4 -1.11 -1.07 1.47; H5 0.89 -0.82 2.74; Si(s) -0.64 -0.41 -0.88; Co(s) 0.94 1.01 0.02; H(l) -1.50 2.86 3.38; H(l) 2.86 -1.71 3.90; H(l) 2.85 3.01 2.94"}}, "notes": ["Some of the clean face's values are from a cell of another width.", "On the clean face, the saddle's mode hardly changes the reacting Si–H distance, so it's mainly another motion, such as a turn, a slide or an approach to the slab."], "doubts": ["Some of these results are doubtful; see the notes after them."], "notes_on_the_results": {"doubts": ["On PET-MAD 8 of 56 starts of SiH4* broke up, so it may split where it reaches the slab, as most of those starts put it in a ready hole in the layer. Its state is only the lowest that stayed whole.", "On a rigid slab the saddle has no imaginary mode, so its lowest one is left out of the rates."]}, "run_times": ["a search for a fragment's layers with the learned potential PET-MAD (288 atoms): 15,707 s on 16 vCPUs (AMD EPYC).", "anneals by molecular dynamics, and relaxations with a learned potential, and not DFT (176 atoms): 137 s on one shared H100.", "relaxations with a learned potential, and not DFT (176 atoms): 2 s on one shared H100.", "rev-vdW-DF2 relaxation of a slab in our DFT code, 4 runs (176 atoms): 297 to 622 s each on 16 vCPUs (AMD EPYC).", "rev-vdW-DF2 single point on a slab in our DFT code, with a search for lower electronic states, 4 runs (176 to 181 atoms): 99 to 3,667 s each on 16 vCPUs (AMD EPYC, Intel Xeon).", "a search for a fragment's poses with the learned potential PET-MAD (133 atoms): 581 s on 16 vCPUs (AMD EPYC).", "a search for a step's saddles with the learned potential PET-MAD, 2 runs (133 to 181 atoms): 1,273 to 1,999 s each on 16 vCPUs (AMD EPYC).", "a search for a fragment's poses among spectators with the learned potential PET-MAD (181 atoms): 3,075 s on 16 vCPUs (Intel Xeon).", "rev-vdW-DF2 search for a saddle and its ends in our DFT code, with the learned potential PET-MAD choosing the steps (181 atoms): 1,228 s on 16 vCPUs (AMD EPYC).", "r²SCAN+rVV10 single point on a slab in our DFT code, with a search for lower electronic states, 2 runs (176 to 181 atoms): 235 to 273 s each on 16 vCPUs (AMD EPYC).", "optB88-vdW single point on a slab in our DFT code, with a search for lower electronic states, 2 runs (176 to 181 atoms): 50 to 111 s each on 16 vCPUs (AMD EPYC, Intel Xeon).", "RPBE single point on a slab in our DFT code, with a search for lower electronic states, 2 runs (176 to 181 atoms): 51 to 140 s each on 16 vCPUs (AMD EPYC, Intel Xeon).", "rev-vdW-DF2 force constants of an adsorbate by finite differences in our DFT code (181 atoms): 1,828 s on 16 vCPUs (Intel Xeon)."]}